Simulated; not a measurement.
{"formula": "HgCr2S4", "space_group": "Fd-3m", "property": "relaxed structure and ground state", "method": {"name": "rev-vdW-DF2", "program": "VASP 6.6.1", "in_general": "The crystal is relaxed with density functional theory in VASP, a plane-wave PAW code, using rev-vdW-DF2, a nonlocal van der Waals functional, with spin. DFT starts from a learned potential's guess (PET-MAD or PET-OMat) where that lies near the starting structure, and from the starting structure too where the guess goes far. A few collinear magnetic orders are tried wherever a moment survives, and the relaxation keeps the starting symmetry unless such an order lowers it. All this is at 0 K, for perfectly ordered crystals, without zero-point energy, spin–orbit coupling or a Hubbard U. VASP gives the energies, forces and stresses, and our own optimiser moves the atoms and the cell, with the stress corrected for the finite cutoff.", "caveats": ["This functional's exchange is a GGA's, which makes a magnetic insulator's gap far too narrow, or closes it. In our test rev-vdW-DF2 gave NiCl₂ 1.0 eV, where HSE06 gave 4.2.", "The ground state's runs didn't search the filling of the open d or f shell, so a state of lower energy, perhaps with a gap, may have been missed."]}, "notes": ["This functional's exchange is a GGA's, which makes a magnetic insulator's gap far too narrow, or closes it. In our test rev-vdW-DF2 gave NiCl₂ 1.0 eV, where HSE06 gave 4.2."], "caution": "Some of these results are doubtful; see the notes after them.", "structure": {"origin_choice": 2, "cell": {"a": 10.269}, "sites": [["Hg", "8a", 0.125, 0.125, 0.125], ["Cr", "16d", 0.5, 0.5, 0.5], ["S", "32e", 0.2666, 0.2666, 0.2666]], "relaxed_in": "rev-vdW-DF2", "starting_structure": "a calculated one from the Materials Project", "before_relaxation": {"space_group": "Fd-3m", "origin_choice": 2, "cell": {"a": 10.3}, "sites": [["Hg", "8a", 0.125, 0.125, 0.125], ["Cr", "16d", 0.5, 0.5, 0.5], ["S", "32e", 0.2659, 0.2659, 0.2659]]}}, "values": {"volume_Å3_per_atom": 19.34, "density_g_per_cm3": 5.31, "formation_energy_eV_per_atom": -0.612, "band_gap_eV": 0.0, "magnetic_order": "ferromagnetic", "net_spin_moment_μB_per_formula_unit": 6.0, "largest_atomic_spin_moment_μB": 2.7}, "notes_on_the_results": {"notes": ["Relaxed HgCr₂S₄: space group Fd-3m, 14 atoms in the primitive cell, 19.34 Å³ per atom, 5.31 g/cm³", "Neighbours: Hg has 4 S at 2.52 Å [HgS₄ tetrahedron]. Cr has 6 S at 2.41 Å [CrS₆ octahedron, angles 82 to 98°]. S has 3 Cr at 2.41 Å and 1 Hg at 2.52 Å. The shortest Cr–Cr distance is 3.63 Å.", "Formation energy: −0.612 eV per atom, from β-Hg (space group I4/mmm; rev-vdW-DF2 puts this form 18 meV per atom lower than α-Hg), antiferromagnetic bcc Cr (space group Im-3m) and orthorhombic S₈ (space group Fddd).", "Magnetism: undecided, since the lowest states are too close to rank with confidence. One has opposed spins and no net moment, and the results here are for another, which is ferromagnetic, with a net moment of 6.00 μB per formula unit (μ₀M = 0.516 T). The moments within atomic spheres, whose radii are about 0.4 of each atom's shortest bond and so grow with it, are Cr 2.70, S −0.05 μB.", "This is the lowest state found from five collinear starts. On the structure relaxed from parallel spins, rougher runs with fewer k-points give the states these energies in meV per Cr, by the share of Cr–Cr pairs that are opposed: parallel, 0; 1/3 at 3.63 Å and 2/3 at 6.29 Å, +7.2; 2/3 at 3.63 Å and 1/3 at 6.29 Å, +35; 2/3 at 3.63 Å and 2/3 at 6.29 Å, +47. With each relaxed and with the full k-points, the best other state lies 5.7 meV per Cr higher. The gap depends on the order: in rev-vdW-DF2 and on the same k-points, the other state, with opposed spins and no net moment, has a gap of 0.67 eV. The list leaves out the state without moments, which lies at +1273.", "Band gap (rev-vdW-DF2): none, as the valence and conduction bands overlap, by at least 0.25 eV. The density of states at the Fermi level, averaged over about 0.1 eV, is 0.03 per eV per atom. Its spin polarisation is 66%, in favour of the majority spin. It only just counts as a half-metal: the majority spin has a gap of 0.78 eV, with the Fermi level 0.11 eV above the gap's lower edge. But the average reaches an edge of that gap, so the polarisation isn't a half-metal's 100% in the other spin, and the crystal may only be near one."]}, "run_times": {"this_calculation": ["VASP, rev-vdW-DF2 single point, 6 runs (14 atoms): from 73 s (5×5×5 k-mesh, light settings) to 7.7 min (6×6×6 k-mesh, spin-polarised) on 16 vCPUs, summing to 18 min.", "VASP, rev-vdW-DF2 single point, 3 runs (28 atoms, spin-polarised): from 4.9 min (54 k-points, light settings) to 11 min (108 k-points) on 32 vCPUs, summing to 21 min.", "The learned potential PET-OMat, finite-difference Hessian to precondition DFT's relaxation, 2 runs: 9 s (14 atoms) and 11 s (28 atoms) on 4 vCPUs (AMD EPYC).", "VASP, rev-vdW-DF2 relaxation (14 atoms, 4×4×4 k-mesh, spin-polarised, 3 steps): 3.9 min on 16 vCPUs (AMD EPYC).", "VASP, rev-vdW-DF2 relaxation (28 atoms, 36 k-points, spin-polarised, 4 steps): 15 min on 32 vCPUs (Intel Xeon).", "VASP, rev-vdW-DF2 single point with band energies (14 atoms, 6×6×6 k-mesh, bands at 94 k-points, spin-polarised): 17 min on 16 vCPUs (AMD EPYC).", "Together these used 30 vCPU-hours."]}}